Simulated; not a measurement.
{"formula": "NH4Br", "space_group": "P4/nmm", "property": "refractive index and optical absorption", "method": {"name": "r²SCAN+rVV10 by independent particles, moved to HSE06's gap, without excitons, local fields, phonons or spin–orbit coupling", "program": "dft", "known_error": "In our tests on three crystals of molecules or rare-gas atoms the refractive index was 6 to 9% too high, partly because their relaxed cells are denser than the measured ones."}, "notes": ["The onsets rest on HSE06's gap, which is too narrow in such crystals, and leave out excitons, which lower a real edge and so take back much of that error, or reverse it. In our two tests, that gap lay 0.3 and 0.4 eV above the measured edge of absorption.", "The remaining notes are on the crystal's structure and ground state.", "In a crystal of molecules, the gap in r²SCAN+rVV10 was typically 35 to 45% narrower than by G₀W₀ in our tests."], "caution": "Some of these results are doubtful; see the notes after them.", "values": {"refractive_index_at_long_wavelengths": 1.73, "electronic_permittivity": 2.98, "refractive_index_at_589_nm": 1.75, "refractive_index_at_589_nm_by_polarisation": {"across c": 1.76, "along c": 1.74}, "birefringence_at_long_wavelengths": 0.012, "birefringence_at_589_nm": 0.013, "abbe_number": 40, "onset_of_direct_absorption_at_1_per_μm_eV": 5.67, "onset_above_band_gap_eV": 0.08, "onset_of_direct_absorption_at_10_per_μm_eV": 6.36, "direct_absorption_at_589_nm_per_μm": 0, "efficiency_of_an_ideal_solar_cell_0.5_μm_thick_by_direct_absorption_percent": 0.0}, "measured": ["Measured on NH4Br (solid, Pm-3m): electronic permittivity 2.9.", "Measured on NH4Br (B2, Pm-3m): refractive index 1.7108 (at 589 nm).", "Measured on NH4Br (solid, Pm-3m): refractive index 1.712 (at 589 nm).", "Measured on NH4Br (solid, Pm-3m): refractive index 1.711 (single crystal, at 589.3 nm, 300 K).", "Measured on NH4Br (solid, Pm-3m): refractive index 1.712 (at 589 nm, cubic).", "Measured on NH4Br (cubic, Pm-3m): refractive index 1.712 (at 589 nm, 298 K)."], "structure": {"origin_choice": 2, "cell": {"a": 5.664, "c": 4.016}, "sites": [["N", "2a", 0.75, 0.25, 0], ["H", "8i", 0.25, 0.601, 0.1482], ["Br", "2c", 0.25, 0.25, 0.4785]], "relaxed_in": "r²SCAN+rVV10", "starting_structure": "a calculated one from the Materials Project"}, "ground_state": {"method": "r²SCAN+rVV10", "program": "dft", "energy_above_hull_meV_per_atom": 0, "magnetic_order": "none"}, "notes_on_the_results": {"notes": ["Every transition is moved up by 0.71 eV, which makes the least direct gap 5.59 eV, as in HSE06. That is also its band gap.", "The transition across r²SCAN+rVV10's least direct gap, at Γ, is forbidden or nearly so: its Kane energy 2|p|²/m is under 0.01 eV. The first transition at that point whose mean Kane energy is 1 eV or more lies 0.07 eV higher.", "The polarisations' onsets lie close together: their spread, from where one reaches 1 per μm to where all do, is 0.03 eV.", "Up to 13 eV, the mean ε₂, smoothed by 0.1 eV, has peaks of 6.7 at 8.5 eV and 7.2 at 10.5 eV.", "Spin–orbit coupling, which is left out, narrows the band gap by 0.10 eV, and may move the onsets by as much."]}, "run_times": {"this_property": ["HSE06 single point with band energies (12 atoms, 54 k-points, bands at 3 k-points): 6 s on 16 vCPUs (Intel Xeon).", "r²SCAN+rVV10 single point with independent-particle optics (12 atoms, 175 k-points, 47 bands, k·p interpolation between the k-points): 23 s on 4 vCPUs (Intel Xeon).", "r²SCAN+rVV10 single point with independent-particle optics (12 atoms, 175 k-points, 1 k-point for the optics, 21 empty bands): 8 s on 4 vCPUs (Intel Xeon).", "Together these used 3.7 vCPU-minutes."]}}